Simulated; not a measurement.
{"formula": "C8H8Br2CoN2S2", "space_group": "C2/c", "property": "infrared spectrum", "method": {"name": "r²SCAN+rVV10, from the harmonic vibrations at Γ and the Born charges, with those charges from Berry phases, and with the electronic permittivity in HSE06", "program": "dft", "known_error": "In our tests of r²SCAN on 200 measured infrared and Raman lines of 41 crystals, half of the frequencies were within 1.6% and nine in ten within 7%, soft ones worst, but no intensity was compared with a measurement; none of those tests was on a magnet."}, "notes": ["In our tests HSE06's electronic permittivity was 5% below the measured one in MnO, and 7 to 25% below PBEsol+U's in four oxides.", "By symmetry, the optical modes are 32Ag + 37Bg, seen in Raman spectra alone; and 31Au + 35Bu, seen in infrared spectra alone.", "Only a few kinds of bond are examined in naming a mode's motion, so it may also stretch others.", "The lines are at their harmonic, transverse frequencies. Stability away from Γ wasn't calculated. Intensities are areas, averaged over directions and for a mole of the formula as it's written. A relative one has the largest as 100, and is null where symmetry forbids the line. Brackets give the direction of the field that is absorbed. Only the main shares of the kinetic energy are given.", "Harmonic stretches of bonds to H lie several per cent above the real ones.", "The remaining notes are on the crystal's structure and ground state.", "Without a U, the gap in r²SCAN+rVV10 of a compound with moments on an open d shell can be several times too narrow.", "r²SCAN+rVV10 can choose the wrong magnetic order, or give one to a crystal that really has none."], "caution": "Some of these results are doubtful; see the notes after them.", "structure": {"cell": {"a": 10.464, "b": 15.94, "c": 7.299, "beta": 103.33}, "sites": [["N", "8f", 0.2496, 0.1562, 0.1246], ["H", "4e", 0, 0.3346, 0.25], ["H", "4e", 0, 0.645, 0.25], ["H", "8f", 0.1619, 0.1854, 0.0756], ["H", "8f", 0.1983, 0.4115, 0.4121], ["H", "8f", 0.1872, 0.3159, 0.7649], ["Co", "4e", 0, 0.8788, 0.25], ["C", "4e", 0, 0.4025, 0.25], ["C", "4e", 0, 0.577, 0.25], ["C", "8f", 0.1112, 0.4457, 0.3421], ["C", "8f", 0.1131, 0.4665, 0.8398], ["C", "8f", 0.2346, 0.4215, 0.9284], ["S", "8f", 0.1505, 0.0285, 0.9055], ["Br", "8f", 0.081, 0.2102, 0.5401]], "relaxed_in": "r²SCAN+rVV10", "starting_structure": "a measured one from the Crystallography Open Database"}, "values": {"infrared_active_lines": 66, "strongest_line_cm-1": 3346, "its_intensity_km_per_mol": 1991, "total_intensity_km_per_mol": 9422, "highest_polar_longitudinal_frequency_cm-1": 3479, "lines": [{"frequency_cm-1": 45, "symmetry": "Bg", "relative_intensity": null, "raman_active": true, "kinetic_energy": "Br 78%, Co 16%"}, {"frequency_cm-1": 49, "symmetry": "Bg", "relative_intensity": null, "raman_active": true, "kinetic_energy": "Br 65%"}, {"frequency_cm-1": 52, "symmetry": "Ag", "relative_intensity": null, "raman_active": true, "kinetic_energy": "Br 55%, S 16%"}, {"frequency_cm-1": 53, "symmetry": "Bu (⊥ b)", "relative_intensity": 0, "raman_active": false, "kinetic_energy": "Br 63%, C 17%, S 16%"}, {"frequency_cm-1": 62, "symmetry": "Au (∥ b)", "relative_intensity": 0, "raman_active": false, "kinetic_energy": "Br 91%"}, {"frequency_cm-1": 65, "symmetry": "Ag", "relative_intensity": null, "raman_active": true, "kinetic_energy": "Br 63%, C 18%"}, {"frequency_cm-1": 66, "symmetry": "Bg", "relative_intensity": null, "raman_active": true, "kinetic_energy": "Br 36%, N 23%, C 19%"}, {"frequency_cm-1": 72, "symmetry": "Bu (⊥ b)", "relative_intensity": 0, "raman_active": false, "kinetic_energy": "N 29%, Br 28%, C 23%"}, {"frequency_cm-1": 73, "symmetry": "Bg", "relative_intensity": null, "raman_active": true, "kinetic_energy": "Br 38%, C 17%, Co 17%"}, {"frequency_cm-1": 76, "symmetry": "Ag", "relative_intensity": null, "raman_active": true, "kinetic_energy": "Br 67%"}, {"frequency_cm-1": 78, "symmetry": "Au (∥ b)", "relative_intensity": 0, "raman_active": false, "kinetic_energy": "N 51%, Br 20%", "motion": "bends C₈H₈N₂S₂ groups"}, {"frequency_cm-1": 82, "symmetry": "Bg", "relative_intensity": null, "raman_active": true, "kinetic_energy": "N 29%, C 25%, Br 18%"}, {"frequency_cm-1": 84, "symmetry": "Bu (⊥ b)", "relative_intensity": 0, "raman_active": false, "kinetic_energy": "N 34%, C 26%, Br 22%", "motion": "turns C₈H₈N₂S₂ groups"}, {"frequency_cm-1": 85, "symmetry": "Ag", "relative_intensity": null, "raman_active": true, "kinetic_energy": "S 31%, Br 24%, N 21%", "motion": "turns C₈H₈N₂S₂ groups"}, {"frequency_cm-1": 92, "symmetry": "Bu (⊥ b)", "relative_intensity": 2, "raman_active": false, "kinetic_energy": "Br 64%"}, {"frequency_cm-1": 97, "symmetry": "Au (∥ b)", "relative_intensity": 0, "raman_active": false, "kinetic_energy": "Br 68%"}, {"frequency_cm-1": 99, "symmetry": "Ag", "relative_intensity": null, "raman_active": true, "kinetic_energy": "S 35%, N 29%, C 17%", "motion": "bends C₈H₈N₂S₂ groups"}, {"frequency_cm-1": 104, "symmetry": "Bg", "relative_intensity": null, "raman_active": true, "kinetic_energy": "C 61%, S 19%", "motion": "bends C₈H₈N₂S₂ groups"}, {"frequency_cm-1": 115, "symmetry": "Bu (⊥ b)", "relative_intensity": 0, "raman_active": false, "kinetic_energy": "S 60%, C 16%"}, {"frequency_cm-1": 117, "symmetry": "Au (∥ b)", "relative_intensity": 0, "raman_active": false, "kinetic_energy": "S 36%, C 25%, Br 20%"}, {"frequency_cm-1": 122, "symmetry": "Au (∥ b)", "relative_intensity": 0, "raman_active": false, "kinetic_energy": "S 49%, C 21%", "motion": "turns C₈H₈N₂S₂ groups"}, {"frequency_cm-1": 126, "symmetry": "Ag", "relative_intensity": null, "raman_active": true, "kinetic_energy": "Br 28%, C 22%, N 18%"}, {"frequency_cm-1": 128, "symmetry": "Bg", "relative_intensity": null, "raman_active": true, "kinetic_energy": "C 36%, S 28%, Br 16%", "motion": "turns C₈H₈N₂S₂ groups"}, {"frequency_cm-1": 132, "symmetry": "Bu (⊥ b)", "relative_intensity": 0, "raman_active": false, "kinetic_energy": "C 45%, S 33%", "motion": "turns C₈H₈N₂S₂ groups"}, {"frequency_cm-1": 139, "symmetry": "Bg", "relative_intensity": null, "raman_active": true, "kinetic_energy": "S 57%, C 28%", "motion": "shifts C₈H₈N₂S₂ groups"}, {"frequency_cm-1": 176, "symmetry": "Bg", "relative_intensity": null, "raman_active": true, "kinetic_energy": "C 38%, N 25%, S 16%", "motion": "bends C₈H₈N₂S₂ groups"}, {"frequency_cm-1": 184, "symmetry": "Bu (⊥ b)", "relative_intensity": 0, "raman_active": false, "kinetic_energy": "C 49%", "motion": "bends C₈H₈N₂S₂ groups"}, {"frequency_cm-1": 187, "symmetry": "Au (∥ b)", "relative_intensity": 0, "raman_active": false, "kinetic_energy": "C 54%", "motion": "bends C₈H₈N₂S₂ groups"}, {"frequency_cm-1": 190, "symmetry": "Ag", "relative_intensity": null, "raman_active": true, "kinetic_energy": "C 31%, S 25%, N 17%", "motion": "bends C₈H₈N₂S₂ groups"}, {"frequency_cm-1": 199, "symmetry": "Au (∥ b)", "relative_intensity": 0, "raman_active": false, "kinetic_energy": "Br 35%, C 23%, S 17%"}, {"frequency_cm-1": 206, "symmetry": "Ag", "relative_intensity": null, "raman_active": true, "kinetic_energy": "C 37%, Br 24%, S 17%", "motion": "bends C₈H₈N₂S₂ groups"}, {"frequency_cm-1": 210, "symmetry": "Bu (⊥ b)", "relative_intensity": 1, "raman_active": false, "kinetic_energy": "Co 49%, C 40%"}, {"frequency_cm-1": 210, "symmetry": "Bg", "relative_intensity": null, "raman_active": true, "kinetic_energy": "Co 47%, C 41%"}, {"frequency_cm-1": 242, "symmetry": "Bu (⊥ b)", "relative_intensity": 3, "raman_active": false, "kinetic_energy": "Co 66%, Br 32%", "motion": "stretches Co–Br"}, {"frequency_cm-1": 246, "symmetry": "Bg", "relative_intensity": null, "raman_active": true, "kinetic_energy": "Co 65%, Br 32%", "motion": "stretches Co–Br"}, {"frequency_cm-1": 246, "symmetry": "Ag", "relative_intensity": null, "raman_active": true, "kinetic_energy": "Co 29%, S 18%, N 18%"}, {"frequency_cm-1": 248, "symmetry": "Au (∥ b)", "relative_intensity": 1, "raman_active": false, "kinetic_energy": "Co 31%, S 19%, N 18%"}, {"frequency_cm-1": 319, "symmetry": "Bu (⊥ b)", "relative_intensity": 3, "raman_active": false, "kinetic_energy": "S 39%, C 28%", "motion": "bends C₈H₈N₂S₂ groups"}, {"frequency_cm-1": 320, "symmetry": "Bg", "relative_intensity": null, "raman_active": true, "kinetic_energy": "S 37%, C 30%", "motion": "bends C₈H₈N₂S₂ groups"}, {"frequency_cm-1": 355, "symmetry": "Ag", "relative_intensity": null, "raman_active": true, "kinetic_energy": "S 68%, Co 21%", "motion": "bends C₈H₈N₂S₂ groups"}, {"frequency_cm-1": 356, "symmetry": "Au (∥ b)", "relative_intensity": 0, "raman_active": false, "kinetic_energy": "S 69%, Co 19%", "motion": "bends C₈H₈N₂S₂ groups"}, {"frequency_cm-1": 386, "symmetry": "Bu (⊥ b)", "relative_intensity": 2, "raman_active": false, "kinetic_energy": "C 54%, S 22%, H 18%", "motion": "bends C₈H₈N₂S₂ groups"}, {"frequency_cm-1": 386, "symmetry": "Bg", "relative_intensity": null, "raman_active": true, "kinetic_energy": "C 48%, S 26%, H 16%", "motion": "bends C₈H₈N₂S₂ groups"}, {"frequency_cm-1": 400, "symmetry": "Bu (⊥ b)", "relative_intensity": 1, "raman_active": false, "kinetic_energy": "C 41%, N 31%, H 18%", "motion": "bends C₈H₈N₂S₂ groups"}, {"frequency_cm-1": 402, "symmetry": "Bg", "relative_intensity": null, "raman_active": true, "kinetic_energy": "C 46%, N 28%, H 20%", "motion": "bends C₈H₈N₂S₂ groups"}, {"frequency_cm-1": 412, "symmetry": "Ag", "relative_intensity": null, "raman_active": true, "kinetic_energy": "C 48%, N 26%, H 18%", "motion": "bends C₈H₈N₂S₂ groups"}, {"frequency_cm-1": 413, "symmetry": "Au (∥ b)", "relative_intensity": 0, "raman_active": false, "kinetic_energy": "C 51%, N 26%, H 18%", "motion": "bends C₈H₈N₂S₂ groups"}, {"frequency_cm-1": 476, "symmetry": "Bu (⊥ b)", "relative_intensity": 2, "raman_active": false, "kinetic_energy": "C 52%, S 26%, H 16%", "motion": "bends C₈H₈N₂S₂ groups"}, {"frequency_cm-1": 479, "symmetry": "Au (∥ b)", "relative_intensity": 0, "raman_active": false, "kinetic_energy": "C 50%, S 18%, H 16%", "motion": "bends C₈H₈N₂S₂ groups"}, {"frequency_cm-1": 481, "symmetry": "Bg", "relative_intensity": null, "raman_active": true, "kinetic_energy": "C 52%, S 26%, H 16%", "motion": "bends C₈H₈N₂S₂ groups"}, {"frequency_cm-1": 485, "symmetry": "Ag", "relative_intensity": null, "raman_active": true, "kinetic_energy": "C 52%, S 18%", "motion": "bends C₈H₈N₂S₂ groups"}, {"frequency_cm-1": 534, "symmetry": "Bu (⊥ b)", "relative_intensity": 0, "raman_active": false, "kinetic_energy": "C 49%, N 25%", "motion": "bends C₈H₈N₂S₂ groups"}, {"frequency_cm-1": 535, "symmetry": "Bg", "relative_intensity": null, "raman_active": true, "kinetic_energy": "C 49%, N 25%", "motion": "bends C₈H₈N₂S₂ groups"}, {"frequency_cm-1": 556, "symmetry": "Au (∥ b)", "relative_intensity": 0, "raman_active": false, "kinetic_energy": "C 54%, N 22%", "motion": "bends C₈H₈N₂S₂ groups"}, {"frequency_cm-1": 557, "symmetry": "Ag", "relative_intensity": null, "raman_active": true, "kinetic_energy": "C 54%, N 22%", "motion": "bends C₈H₈N₂S₂ groups"}, {"frequency_cm-1": 607, "symmetry": "Bu (⊥ b)", "relative_intensity": 6, "raman_active": false, "kinetic_energy": "C 63%, H 34%", "motion": "bends C₈H₈N₂S₂ groups"}, {"frequency_cm-1": 615, "symmetry": "Bg", "relative_intensity": null, "raman_active": true, "kinetic_energy": "C 83%", "motion": "bends C₈H₈N₂S₂ groups"}, {"frequency_cm-1": 641, "symmetry": "Bu (⊥ b)", "relative_intensity": 13, "raman_active": false, "kinetic_energy": "H 54%, C 26%, N 19%", "motion": "bends C₈H₈N₂S₂ groups"}, {"frequency_cm-1": 642, "symmetry": "Au (∥ b)", "relative_intensity": 17, "raman_active": false, "kinetic_energy": "H 83%, N 15%", "motion": "bends C₈H₈N₂S₂ groups"}, {"frequency_cm-1": 659, "symmetry": "Bg", "relative_intensity": null, "raman_active": true, "kinetic_energy": "H 82%, C 16%", "motion": "bends C₈H₈N₂S₂ groups"}, {"frequency_cm-1": 659, "symmetry": "Ag", "relative_intensity": null, "raman_active": true, "kinetic_energy": "H 76%, C 22%", "motion": "bends C₈H₈N₂S₂ groups"}, {"frequency_cm-1": 670, "symmetry": "Au (∥ b)", "relative_intensity": 0, "raman_active": false, "kinetic_energy": "C 49%, H 47%", "motion": "bends C₈H₈N₂S₂ groups"}, {"frequency_cm-1": 680, "symmetry": "Bu (⊥ b)", "relative_intensity": 0, "raman_active": false, "kinetic_energy": "H 81%, C 18%", "motion": "bends C₈H₈N₂S₂ groups"}, {"frequency_cm-1": 692, "symmetry": "Ag", "relative_intensity": null, "raman_active": true, "kinetic_energy": "C 61%, H 20%, N 15%", "motion": "bends C₈H₈N₂S₂ groups"}, {"frequency_cm-1": 693, "symmetry": "Au (∥ b)", "relative_intensity": 0, "raman_active": false, "kinetic_energy": "C 73%", "motion": "bends C₈H₈N₂S₂ groups"}, {"frequency_cm-1": 699, "symmetry": "Ag", "relative_intensity": null, "raman_active": true, "kinetic_energy": "C 60%, H 25%", "motion": "bends C₈H₈N₂S₂ groups"}, {"frequency_cm-1": 702, "symmetry": "Bu (⊥ b)", "relative_intensity": 3, "raman_active": false, "kinetic_energy": "H 64%, C 36%", "motion": "bends C₈H₈N₂S₂ groups"}, {"frequency_cm-1": 704, "symmetry": "Bg", "relative_intensity": null, "raman_active": true, "kinetic_energy": "H 62%, C 27%", "motion": "bends C₈H₈N₂S₂ groups"}, {"frequency_cm-1": 711, "symmetry": "Ag", "relative_intensity": null, "raman_active": true, "kinetic_energy": "H 72%, C 25%", "motion": "bends C₈H₈N₂S₂ groups"}, {"frequency_cm-1": 711, "symmetry": "Bg", "relative_intensity": null, "raman_active": true, "kinetic_energy": "H 77%, C 19%", "motion": "bends C₈H₈N₂S₂ groups"}, {"frequency_cm-1": 712, "symmetry": "Au (∥ b)", "relative_intensity": 0, "raman_active": false, "kinetic_energy": "H 53%, C 45%", "motion": "bends C₈H₈N₂S₂ groups"}, {"frequency_cm-1": 745, "symmetry": "Bu (⊥ b)", "relative_intensity": 16, "raman_active": false, "kinetic_energy": "C 58%, S 19%", "motion": "stretches C–S"}, {"frequency_cm-1": 746, "symmetry": "Bg", "relative_intensity": null, "raman_active": true, "kinetic_energy": "C 57%, S 19%", "motion": "stretches C–S"}, {"frequency_cm-1": 828, "symmetry": "Bg", "relative_intensity": null, "raman_active": true, "kinetic_energy": "H 69%, C 31%", "motion": "bends C₈H₈N₂S₂ groups"}, {"frequency_cm-1": 835, "symmetry": "Bu (⊥ b)", "relative_intensity": 3, "raman_active": false, "kinetic_energy": "H 65%, C 34%", "motion": "bends C₈H₈N₂S₂ groups"}, {"frequency_cm-1": 869, "symmetry": "Au (∥ b)", "relative_intensity": 3, "raman_active": false, "kinetic_energy": "C 55%, H 29%"}, {"frequency_cm-1": 871, "symmetry": "Ag", "relative_intensity": null, "raman_active": true, "kinetic_energy": "C 54%, H 30%"}, {"frequency_cm-1": 903, "symmetry": "Bu (⊥ b)", "relative_intensity": 3, "raman_active": false, "kinetic_energy": "H 60%, C 39%", "motion": "bends C₈H₈N₂S₂ groups"}, {"frequency_cm-1": 903, "symmetry": "Bg", "relative_intensity": null, "raman_active": true, "kinetic_energy": "H 58%, C 41%", "motion": "bends C₈H₈N₂S₂ groups"}, {"frequency_cm-1": 959, "symmetry": "Bg", "relative_intensity": null, "raman_active": true, "kinetic_energy": "C 51%, H 42%"}, {"frequency_cm-1": 962, "symmetry": "Bu (⊥ b)", "relative_intensity": 11, "raman_active": false, "kinetic_energy": "C 51%, H 42%"}, {"frequency_cm-1": 974, "symmetry": "Au (∥ b)", "relative_intensity": 0, "raman_active": false, "kinetic_energy": "H 71%, C 29%", "motion": "bends C₈H₈N₂S₂ groups"}, {"frequency_cm-1": 975, "symmetry": "Ag", "relative_intensity": null, "raman_active": true, "kinetic_energy": "H 71%, C 29%", "motion": "bends C₈H₈N₂S₂ groups"}, {"frequency_cm-1": 1013, "symmetry": "Ag", "relative_intensity": null, "raman_active": true, "kinetic_energy": "C 90%"}, {"frequency_cm-1": 1013, "symmetry": "Au (∥ b)", "relative_intensity": 0, "raman_active": false, "kinetic_energy": "C 90%"}, {"frequency_cm-1": 1021, "symmetry": "Bu (⊥ b)", "relative_intensity": 0, "raman_active": false, "kinetic_energy": "H 74%, C 26%", "motion": "bends C₈H₈N₂S₂ groups"}, {"frequency_cm-1": 1022, "symmetry": "Bg", "relative_intensity": null, "raman_active": true, "kinetic_energy": "H 74%, C 26%", "motion": "bends C₈H₈N₂S₂ groups"}, {"frequency_cm-1": 1125, "symmetry": "Ag", "relative_intensity": null, "raman_active": true, "kinetic_energy": "H 56%, C 44%"}, {"frequency_cm-1": 1125, "symmetry": "Au (∥ b)", "relative_intensity": 0, "raman_active": false, "kinetic_energy": "H 56%, C 43%", "motion": "bends C₈H₈N₂S₂ groups"}, {"frequency_cm-1": 1160, "symmetry": "Bu (⊥ b)", "relative_intensity": 4, "raman_active": false, "kinetic_energy": "H 54%, C 42%", "motion": "bends C₈H₈N₂S₂ groups"}, {"frequency_cm-1": 1160, "symmetry": "Bg", "relative_intensity": null, "raman_active": true, "kinetic_energy": "H 54%, C 42%", "motion": "bends C₈H₈N₂S₂ groups"}, {"frequency_cm-1": 1169, "symmetry": "Au (∥ b)", "relative_intensity": 0, "raman_active": false, "kinetic_energy": "C 50%, H 39%", "motion": "bends C₈H₈N₂S₂ groups"}, {"frequency_cm-1": 1172, "symmetry": "Ag", "relative_intensity": null, "raman_active": true, "kinetic_energy": "C 52%, H 37%", "motion": "bends C₈H₈N₂S₂ groups"}, {"frequency_cm-1": 1201, "symmetry": "Bu (⊥ b)", "relative_intensity": 4, "raman_active": false, "kinetic_energy": "H 91%", "motion": "bends C₈H₈N₂S₂ groups"}, {"frequency_cm-1": 1201, "symmetry": "Bg", "relative_intensity": null, "raman_active": true, "kinetic_energy": "H 90%", "motion": "bends C₈H₈N₂S₂ groups"}, {"frequency_cm-1": 1276, "symmetry": "Bu (⊥ b)", "relative_intensity": 56, "raman_active": false, "kinetic_energy": "C 57%, H 34%"}, {"frequency_cm-1": 1281, "symmetry": "Bg", "relative_intensity": null, "raman_active": true, "kinetic_energy": "C 56%, H 34%"}, {"frequency_cm-1": 1299, "symmetry": "Au (∥ b)", "relative_intensity": 3, "raman_active": false, "kinetic_energy": "C 63%, H 30%", "motion": "stretches C–C"}, {"frequency_cm-1": 1305, "symmetry": "Ag", "relative_intensity": null, "raman_active": true, "kinetic_energy": "C 61%, H 31%"}, {"frequency_cm-1": 1340, "symmetry": "Bu (⊥ b)", "relative_intensity": 6, "raman_active": false, "kinetic_energy": "H 57%, C 41%", "motion": "bends C₈H₈N₂S₂ groups"}, {"frequency_cm-1": 1340, "symmetry": "Bg", "relative_intensity": null, "raman_active": true, "kinetic_energy": "H 59%, C 40%", "motion": "bends C₈H₈N₂S₂ groups"}, {"frequency_cm-1": 1381, "symmetry": "Bu (⊥ b)", "relative_intensity": 4, "raman_active": false, "kinetic_energy": "C 74%, H 25%", "motion": "stretches C–C antisymmetrically"}, {"frequency_cm-1": 1382, "symmetry": "Bg", "relative_intensity": null, "raman_active": true, "kinetic_energy": "C 75%, H 24%", "motion": "stretches C–C antisymmetrically"}, {"frequency_cm-1": 1447, "symmetry": "Au (∥ b)", "relative_intensity": 2, "raman_active": false, "kinetic_energy": "C 78%, H 17%", "motion": "stretches C–C"}, {"frequency_cm-1": 1449, "symmetry": "Ag", "relative_intensity": null, "raman_active": true, "kinetic_energy": "C 78%, H 19%", "motion": "stretches C–C"}, {"frequency_cm-1": 1453, "symmetry": "Bu (⊥ b)", "relative_intensity": 5, "raman_active": false, "kinetic_energy": "C 62%, H 20%, N 18%", "motion": "stretches C–N"}, {"frequency_cm-1": 1454, "symmetry": "Bg", "relative_intensity": null, "raman_active": true, "kinetic_energy": "C 61%, H 22%, N 17%", "motion": "stretches C–N"}, {"frequency_cm-1": 1470, "symmetry": "Au (∥ b)", "relative_intensity": 15, "raman_active": false, "kinetic_energy": "C 66%, H 21%", "motion": "stretches C–N"}, {"frequency_cm-1": 1474, "symmetry": "Ag", "relative_intensity": null, "raman_active": true, "kinetic_energy": "C 64%, H 24%", "motion": "stretches C–N"}, {"frequency_cm-1": 1517, "symmetry": "Bg", "relative_intensity": null, "raman_active": true, "kinetic_energy": "C 60%, H 40%", "motion": "stretches C–C"}, {"frequency_cm-1": 1517, "symmetry": "Bu (⊥ b)", "relative_intensity": 0, "raman_active": false, "kinetic_energy": "C 61%, H 39%", "motion": "stretches C–C"}, {"frequency_cm-1": 1603, "symmetry": "Au (∥ b)", "relative_intensity": 0, "raman_active": false, "kinetic_energy": "C 88%", "motion": "stretches C–C"}, {"frequency_cm-1": 1605, "symmetry": "Ag", "relative_intensity": null, "raman_active": true, "kinetic_energy": "C 87%", "motion": "stretches C–C"}, {"frequency_cm-1": 1620, "symmetry": "Bg", "relative_intensity": null, "raman_active": true, "kinetic_energy": "C 85%", "motion": "stretches C–C antisymmetrically"}, {"frequency_cm-1": 1621, "symmetry": "Bu (⊥ b)", "relative_intensity": 8, "raman_active": false, "kinetic_energy": "C 86%", "motion": "stretches C–C antisymmetrically"}, {"frequency_cm-1": 1647, "symmetry": "Bu (⊥ b)", "relative_intensity": 17, "raman_active": false, "kinetic_energy": "H 77%, N 18%", "motion": "bends C₈H₈N₂S₂ groups"}, {"frequency_cm-1": 1649, "symmetry": "Au (∥ b)", "relative_intensity": 27, "raman_active": false, "kinetic_energy": "H 77%, N 18%", "motion": "bends C₈H₈N₂S₂ groups"}, {"frequency_cm-1": 1654, "symmetry": "Ag", "relative_intensity": null, "raman_active": true, "kinetic_energy": "H 71%, N 20%", "motion": "bends C₈H₈N₂S₂ groups"}, {"frequency_cm-1": 1656, "symmetry": "Bg", "relative_intensity": null, "raman_active": true, "kinetic_energy": "H 74%, N 19%", "motion": "bends C₈H₈N₂S₂ groups"}, {"frequency_cm-1": 3163, "symmetry": "Au (∥ b)", "relative_intensity": 0, "raman_active": false, "kinetic_energy": "H 92%", "motion": "stretches C–H"}, {"frequency_cm-1": 3163, "symmetry": "Ag", "relative_intensity": null, "raman_active": true, "kinetic_energy": "H 92%", "motion": "stretches C–H"}, {"frequency_cm-1": 3166, "symmetry": "Ag", "relative_intensity": null, "raman_active": true, "kinetic_energy": "H 92%", "motion": "stretches C–H"}, {"frequency_cm-1": 3166, "symmetry": "Au (∥ b)", "relative_intensity": 0, "raman_active": false, "kinetic_energy": "H 92%", "motion": "stretches C–H"}, {"frequency_cm-1": 3168, "symmetry": "Bu (⊥ b)", "relative_intensity": 1, "raman_active": false, "kinetic_energy": "H 92%", "motion": "stretches C–H"}, {"frequency_cm-1": 3168, "symmetry": "Bg", "relative_intensity": null, "raman_active": true, "kinetic_energy": "H 92%", "motion": "stretches C–H"}, {"frequency_cm-1": 3192, "symmetry": "Au (∥ b)", "relative_intensity": 0, "raman_active": false, "kinetic_energy": "H 91%", "motion": "stretches C–H"}, {"frequency_cm-1": 3192, "symmetry": "Ag", "relative_intensity": null, "raman_active": true, "kinetic_energy": "H 91%", "motion": "stretches C–H"}, {"frequency_cm-1": 3344, "symmetry": "Bg", "relative_intensity": null, "raman_active": true, "kinetic_energy": "H 96%", "motion": "stretches N–H symmetrically"}, {"frequency_cm-1": 3346, "symmetry": "Au (∥ b)", "relative_intensity": 100, "raman_active": false, "kinetic_energy": "H 96%", "motion": "stretches N–H symmetrically"}, {"frequency_cm-1": 3354, "symmetry": "Bu (⊥ b)", "relative_intensity": 22, "raman_active": false, "kinetic_energy": "H 96%", "motion": "stretches N–H symmetrically"}, {"frequency_cm-1": 3355, "symmetry": "Ag", "relative_intensity": null, "raman_active": true, "kinetic_energy": "H 96%", "motion": "stretches N–H symmetrically"}, {"frequency_cm-1": 3464, "symmetry": "Bu (⊥ b)", "relative_intensity": 95, "raman_active": false, "kinetic_energy": "H 90%", "motion": "stretches N–H antisymmetrically"}, {"frequency_cm-1": 3464, "symmetry": "Ag", "relative_intensity": null, "raman_active": true, "kinetic_energy": "H 90%", "motion": "stretches N–H antisymmetrically"}, {"frequency_cm-1": 3475, "symmetry": "Bg", "relative_intensity": null, "raman_active": true, "kinetic_energy": "H 90%", "motion": "stretches N–H antisymmetrically"}, {"frequency_cm-1": 3478, "symmetry": "Au (∥ b)", "relative_intensity": 3, "raman_active": false, "kinetic_energy": "H 90%", "motion": "stretches N–H antisymmetrically"}]}, "ground_state": {"method": "r²SCAN+rVV10", "program": "dft", "energy_above_hull_meV_per_atom": 226, "magnetic_order": "antiferromagnetic"}, "notes_on_the_results": {"notes": ["The second strongest line, at 3464 cm⁻¹, is 95% as strong as the strongest, so a small error could make them change places.", "The Born charges, as means over directions and each element's atoms, are −1.23 for N, 0.35 for H, 1.51 for Co, 0.28 for C, −0.97 for S and −1.08 for Br. A line's dipole needn't follow from the mean Born charges, since their principal values run from −2.30 to −0.39 for N, from 0.07 to 1.23 for H, from 1.22 to 1.77 for Co, from −1.08 to 3.35 for C, from −2.27 to −0.25 for S and from −1.56 to −0.76 for Br."]}, "run_times": {"this_property": ["r²SCAN+rVV10 finite-difference Γ-point phonons with their ground state (46 atoms, 24 k-points, spin-polarised): 67 min on 16 vCPUs (Intel Xeon).", "r²SCAN+rVV10 single point with Berry-phase polarisation, 70 runs (46 atoms, 36 k-points, spin-polarised): 25 to 75 s each on 16 vCPUs, summing to 54 min.", "HSE06 single point (46 atoms, 12 k-points, spin-polarised): 2.9 min on 16 vCPUs (Intel Xeon).", "HSE06 DFPT permittivity and Born charges with their ground state (46 atoms, 12 k-points, further k-points of its own for the field's response, spin-polarised): 16 min on 32 vCPUs (Intel Xeon).", "Together these used 42 vCPU-hours."]}}